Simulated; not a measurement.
{"formula": "C4H8MgN2O8S", "space_group": "P-1", "property": "band gap", "method": {"name": "HSE06, without phonons or spin–orbit coupling, but for the values that name the coupling", "program": "dft", "known_error": "In our tests on crystals of molecules or rare-gas atoms, HSE06's gap was 2 to 4.6 eV narrower than our G₀W₀'s and 3.8 narrower than one measured band gap, though 0.3 above one edge of absorption."}, "notes": ["Coordinates of k are in the reciprocal axes of the conventional cell."], "values": {"band_gap_eV": 4.54, "gap_type": "indirect, but nearly direct", "valence_top_at": "Γ", "conduction_bottom_at": "zone-boundary point k = (0.5, 0, −0.5)", "least_direct_gap_eV": 4.56, "least_direct_gap_at": "Γ", "band_gap_with_spin_orbit_eV": 4.54}, "structure": {"cell": {"a": 7.834, "b": 7.904, "c": 9.151, "alpha": 104.35, "beta": 90.48, "gamma": 117.18}, "sites": [["N", "2i", -0.0034, 0.2382, 0.4971], ["N", "2i", 0.3084, 0.7491, 0.4663], ["H", "2i", 0.0126, 0.199, 0.1004], ["H", "2i", 0.1954, 0.413, 0.1492], ["H", "2i", 0.2498, 0.2644, 0.4638], ["H", "2i", 0.2478, 0.1098, 0.879], ["H", "2i", 0.38, 0.4912, 0.784], ["H", "2i", 0.3781, 0.0178, 0.9031], ["H", "2i", 0.3991, 0.6357, 0.9416], ["H", "2i", 0.4515, 0.2622, 0.4754], ["Mg", "2i", 0.3014, 0.1445, 0.1767], ["C", "2i", 0.0596, 0.7846, 0.3699], ["C", "2i", 0.0533, 0.18, 0.7407], ["C", "2i", 0.2357, 0.7769, 0.3486], ["C", "2i", 0.3361, 0.7935, 0.2084], ["O", "2i", 0.0405, 0.8996, 0.1625], ["O", "2i", 0.1337, 0.2824, 0.1693], ["O", "2i", 0.2282, 0.2292, 0.7318], ["O", "2i", 0.2685, 0.0348, 0.9419], ["O", "2i", 0.325, 0.6387, 0.1222], ["O", "2i", 0.3528, 0.2583, 0.4076], ["O", "2i", 0.4262, 0.9642, 0.1896], ["O", "2i", 0.4364, 0.6319, 0.839], ["S", "2i", 0.1639, 0.7382, 0.5962]], "relaxed_in": "r²SCAN+rVV10", "starting_structure": "a calculated one from the Materials Cloud three-dimensional crystals database, as copied in the data set Massive Atomic Diversity"}, "ground_state": {"method": "r²SCAN+rVV10", "program": "dft", "energy_above_hull_meV_per_atom": 133, "band_gap_eV": 3.58, "magnetic_order": "none"}, "notes_on_the_results": {"notes": ["Spin–orbit coupling doesn't change the gap in r²SCAN on this structure, and so is taken not to change HSE06's."]}, "run_times": {"this_property": ["HSE06 single point with band energies (48 atoms, 12 k-points, bands at 6 k-points): 66 s on 16 vCPUs (Intel Xeon).", "r²SCAN single point, 2 runs (48 atoms): 11 s (3×3×3 k-mesh) and 24 s (80 k-points) on 16 vCPUs (Intel Xeon).", "r²SCAN single point with band energies, 2 runs (48 atoms, 3×3×3 k-mesh): 20 s (bands at 31 k-points) and 30 s (bands at 106 k-points) on 16 vCPUs (Intel Xeon).", "r²SCAN+SOC single point with band energies (48 atoms, 3×3×3 k-mesh, with a search for the band edges over many further k-points): 44 s on 16 vCPUs (Intel Xeon).", "Together these used 52 vCPU-minutes.", "Of these, the runs added for a study of the band edges with spin–orbit coupling (methods run: r²SCAN, r²SCAN+SOC) used 34 vCPU-minutes.", "A calculation may also rest on runs that weren't added for it."]}}